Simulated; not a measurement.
{"material": "amorphous SiO₂/largely crystalline HfO₂ with an oxide layer of Po, at 3.6×10¹⁴ cations/cm²", "family": "thinner and thicker dipole layers between amorphous silica and largely crystalline hafnia", "design": {"dopant": "Po", "codopant": null, "share": 50, "cations": 4}, "added_cations_1e14_per_cm2": {"Po": 3.63}, "method": "Learned potentials made this structure. NEP89 quenched the two films, and PET-MAD relaxed them, and then, with every mass set to 25 u, melted the middle of the stack at 5000 K, held it at 3200 K for 4.5 ps, cooled it to 1400 K in 9 ps and then to 100 K, and relaxed it. r²SCAN at 500 eV (PAW, Γ point, dipole correction) then relaxed it for up to 12 steps, towards 0.12 eV/Å. Atoms tagged 0 stayed where the potentials put them, and those tagged 2 moved as one body. The undoped stacks' and crystalline oxides' values were calculated beforehand in the DFT code, with the same PAW files. A threshold shift is the vacuum step of a blank, which is the same stack with a layer of HfO₂, less this stack's. The blank's layer has as many cations as this one. What HSE06 adds to the blank is taken from a blank with eight. No cell was tested for whether bonds still join the silica to the hafnia.", "check_against_measurements": "At this dose the method failed its check. With La, Al and Y, mean shifts from the blank were 0.165 V off, where predicting no shift gives 0.166, though the three came out in the measured order. From the stack with no layer, which wasn't the check's zero, they were 0.05 V off. The measured values were interpolated or scaled from other doses, and the other elements and quantities are unchecked at this one. No measured shift was compared for Po.", "limits": "There is no silicon channel, gate metal or fixed charge, and the layer was put at the interface by hand. The potentials have no explicit long-range electrostatics. PET-MAD's energies favour large dipoles more than r²SCAN's do, so it probably exaggerates differences between layers. The slab's free faces can set its gap. The melt's height is fixed by an assumed volume for each oxide, which the added thickness mostly repeats.", "note": "This is one small glass. Its step scatters from glass to glass by 0.6 to 1.2 V, depending on the layer, so only the mean of many is a prediction. A state's shares are as the DFT code divides it among the atoms, and another division would give other shares.", "zero_of_the_shifts": "The blank only adds HfO₂ to HfO₂, which should shift nothing, yet its vacuum step lies 0.21 ± 0.05 V from that of the stack with no layer, for an unknown cause. So the zero of these shifts is unsure by about that much, and those from the blank were mostly more negative than the measured ones.", "threshold_shift_of_all_cells_V": {"mean": -0.795, "standard_error": 0.072, "cells": 125, "mean_from_the_stack_with_no_layer": -0.567}, "r2SCAN": {"vacuum_step_hafnia_less_silica_eV": -0.926, "slab_gap_eV": 2.95, "highest_filled_state_shares": {"Si": 0.0, "O": 0.96, "Hf": 0.04, "Po": 0.0}, "lowest_empty_state_shares": {"Si": 0.02, "O": 0.47, "Hf": 0.03, "Po": 0.48}, "threshold_shift_V": -0.005, "largest_force_left_eV_per_angstrom": 0.462, "dopants": {"Po": {"effective_coordination_number": 3.23, "oxygen_bond_angstrom": 2.046, "share_of_its_oxygens_on_Si": 0.31, "share_of_its_oxygens_on_Hf": 0.69}}, "Si_O_Si_bridges": 44, "oxygens_on_one_Si": 8, "O_O_bonds": 0}, "structure_from_the_learned_potentials": {"cell_angstrom": [10.5, 10.5, 28.0], "elements": "Si O Si O O Si Si O Si O O O O Si O Si O O O O Si O Si O O Si Si Si O O O O Si O O Si O O O Si O O O Si O Si O O O O O O O Si Si O O O O O O O Si Si Si O Si O O Si O O O Hf O O O Hf Hf O Hf O O O O O O O O O O Hf O O O Hf O O O Hf O O O O O Hf O O O Hf O Hf O Hf Hf O Hf O O O O O Hf Hf O Hf Hf O O O Hf O Hf Hf O O Hf O O O Hf O Hf Hf O Po O O O Po O O Po Po O O", "tags": "000011000110111111111010000111101010110101001101010011001110000000001100122111212212122122211111112122112221221221221211122211112212211221222111111111111111", "positions_angstrom": [[4.75, 7.036, 8.618], [2.42, 5.132, 5.872], [0.911, 1.338, 6.137], [9.968, 1.146, 5.368], [7.626, 10.114, 11.671], [7.32, 5.643, 9.332], [4.015, 5.354, 6.25], [6.361, 6.863, 8.828], [9.177, 10.267, 5.801], [10.433, 8.172, 10.035], [4.818, 1.808, 11.59], [8.077, 5.046, 7.971], [0.512, 2.73, 12.074], [3.9, 0.886, 10.689], [6.453, 4.871, 10.494], [0.449, 7.919, 11.576], [2.946, 3.114, 12.96], [2.297, 4.129, 10.594], [4.413, 0.866, 9.162], [2.234, 8.776, 9.206], [1.41, 4.67, 9.354], [4.184, 5.686, 7.859], [3.115, 8.522, 10.537], [8.884, 2.545, 8.083], [4.571, 6.675, 5.462], [6.017, 2.934, 6.225], [1.333, 4.062, 6.466], [8.157, 0.848, 10.775], [2.083, 7.982, 11.675], [6.364, 3.008, 13.957], [3.863, 9.805, 11.117], [9.097, 10.41, 7.441], [9.088, 1.12, 15.074], [2.568, 8.235, 5.481], [2.386, 1.482, 10.836], [8.727, 3.839, 7.11], [8.843, 1.799, 16.539], [7.001, 1.214, 9.723], [7.56, 3.459, 6.02], [9.645, 5.347, 11.076], [10.188, 4.301, 6.472], [8.467, 1.986, 11.857], [1.618, 2.688, 5.631], [0.97, 7.788, 8.834], [1.481, 6.261, 9.018], [6.991, 10.052, 13.187], [4.386, 8.223, 7.558], [6.917, 8.454, 13.484], [6.209, 0.022, 7.477], [9.52, 0.692, 9.868], [0.701, 8.116, 7.299], [10.209, 9.089, 5.281], [10.376, 4.48, 9.903], [2.059, 2.863, 11.625], [6.171, 10.5, 5.847], [0.667, 1.459, 7.737], [8.523, 6.235, 10.307], [7.256, 5.95, 14.117], [4.187, 7.35, 10.119], [5.818, 1.536, 5.386], [7.659, 10.104, 5.271], [1.819, 3.884, 7.987], [4.148, 8.184, 5.935], [5.887, 1.155, 8.586], [1.2, 8.951, 5.995], [4.926, 4.071, 5.832], [9.696, 1.158, 8.327], [5.078, 9.391, 5.346], [9.043, 4.422, 12.26], [9.52, 2.91, 12.615], [1.77, 10.483, 6.007], [5.759, 2.565, 7.796], [4.133, 4.873, 18.278], [4.338, 2.514, 22.305], [0.337, 9.517, 20.716], [6.878, 4.416, 19.021], [4.114, 7.499, 18.165], [5.7, 6.105, 18.531], [7.003, 7.764, 21.202], [0.821, 4.376, 14.658], [4.34, 6.012, 22.304], [3.194, 0.764, 22.727], [9.728, 0.104, 18.293], [5.636, 7.762, 22.674], [4.377, 0.289, 17.721], [0.339, 6.016, 20.716], [5.588, 9.516, 20.718], [4.071, 3.92, 15.27], [0.384, 4.263, 22.671], [8.113, 2.514, 20.913], [8.116, 6.014, 20.911], [10.042, 3.906, 16.108], [6.914, 7.742, 19.113], [10.333, 8.892, 12.703], [4.908, 5.384, 13.291], [3.884, 9.059, 16.926], [7.317, 0.938, 18.948], [1.582, 0.696, 19.079], [8.444, 4.264, 22.724], [0.738, 9.281, 18.549], [5.585, 2.515, 20.718], [3.196, 7.765, 22.726], [3.746, 1.208, 15.246], [2.645, 6.246, 16.002], [0.334, 2.513, 20.714], [9.589, 2.513, 22.301], [3.193, 4.264, 22.729], [9.374, 3.705, 18.447], [5.635, 4.263, 22.674], [9.592, 9.513, 22.305], [7.316, 9.241, 16.757], [9.588, 6.013, 22.301], [0.387, 0.765, 22.673], [4.747, 2.014, 13.579], [1.752, 4.264, 21.2], [2.866, 9.515, 20.914], [7.432, 2.787, 17.942], [5.588, 6.013, 20.717], [0.111, 5.654, 16.992], [9.571, 7.974, 18.554], [1.368, 4.66, 19.049], [8.446, 0.766, 22.729], [4.34, 9.514, 22.303], [7.002, 0.764, 21.203], [9.452, 2.528, 14.227], [7.971, 9.441, 18.517], [6.915, 7.818, 15.436], [9.112, 7.903, 15.296], [2.863, 2.515, 20.916], [2.866, 6.013, 20.914], [6.227, 4.476, 15.224], [5.636, 0.766, 22.676], [1.752, 0.763, 21.199], [2.579, 5.992, 17.965], [0.908, 2.653, 16.948], [8.114, 9.514, 20.92], [1.754, 7.764, 21.2], [10.433, 0.18, 15.164], [8.445, 7.761, 22.728], [0.386, 7.765, 22.672], [7.002, 4.264, 21.2], [6.267, 6.218, 16.586], [0.086, 1.957, 18.552], [10.046, 5.778, 18.82], [1.562, 7.477, 19.077], [0.296, 8.707, 14.779], [5.784, 2.807, 16.814], [5.01, 8.47, 15.495], [5.586, 0.221, 13.465], [6.327, 6.306, 12.281], [0.113, 6.361, 11.886], [7.966, 4.14, 16.234], [2.689, 5.1, 14.27], [3.808, 2.139, 17.0], [1.835, 9.146, 16.842], [8.017, 0.259, 14.269]]}, "structure_after_r2SCAN": {"cell_angstrom": [10.5, 10.5, 28.0], "elements": "Si O Si O O Si Si O Si O O O O Si O Si O O O O Si O Si O O Si Si Si O O O O Si O O Si O O O Si O O O Si O Si O O O O O O O Si Si O O O O O O O Si Si Si O Si O O Si O O O Hf O O O Hf Hf O Hf O O O O O O O O O O Hf O O O Hf O O O Hf O O O O O Hf O O O Hf O Hf O Hf Hf O Hf O O O O O Hf Hf O Hf Hf O O O Hf O Hf Hf O O Hf O O O Hf O Hf Hf O Po O O O Po O O Po Po O O", "tags": "000011000110111111111010000111101010110101001101010011001110000000001100122111212212122122211111112122112221221221221211122211112212211221222111111111111111", "positions_angstrom": [[4.75, 7.036, 8.618], [2.42, 5.132, 5.872], [0.911, 1.338, 6.137], [9.968, 1.146, 5.368], [7.675, 10.004, 11.6], [7.314, 5.619, 9.3], [4.015, 5.354, 6.25], [6.361, 6.863, 8.828], [9.177, 10.267, 5.801], [10.405, 8.14, 10.012], [4.789, 1.786, 11.482], [8.077, 5.046, 7.971], [0.475, 2.602, 11.955], [3.868, 0.844, 10.608], [6.407, 4.786, 10.374], [0.419, 7.851, 11.542], [2.897, 2.97, 12.89], [2.254, 4.094, 10.587], [4.403, 0.805, 9.098], [2.221, 8.779, 9.21], [1.386, 4.659, 9.348], [4.184, 5.686, 7.859], [3.091, 8.502, 10.541], [8.884, 2.545, 8.083], [4.571, 6.675, 5.462], [6.017, 2.934, 6.225], [1.333, 4.062, 6.466], [8.158, 0.78, 10.746], [2.051, 7.947, 11.659], [6.387, 2.984, 13.733], [3.839, 9.787, 11.111], [9.097, 10.41, 7.441], [9.163, 0.879, 14.992], [2.568, 8.235, 5.481], [2.353, 1.426, 10.709], [8.727, 3.839, 7.11], [8.945, 1.534, 16.474], [6.995, 1.183, 9.72], [7.56, 3.459, 6.02], [9.62, 5.271, 11.08], [10.188, 4.301, 6.472], [8.418, 1.921, 11.836], [1.618, 2.688, 5.631], [0.97, 7.788, 8.834], [1.476, 6.254, 9.026], [7.008, 9.929, 13.103], [4.386, 8.223, 7.558], [6.884, 8.338, 13.372], [6.209, 0.022, 7.477], [9.531, 0.675, 9.859], [0.701, 8.116, 7.299], [10.209, 9.089, 5.281], [10.344, 4.451, 9.869], [2.024, 2.775, 11.544], [6.171, 10.5, 5.847], [0.667, 1.459, 7.737], [8.481, 6.162, 10.34], [6.798, 5.749, 13.961], [4.18, 7.35, 10.109], [5.818, 1.536, 5.386], [7.659, 10.104, 5.271], [1.819, 3.884, 7.987], [4.148, 8.184, 5.935], [5.887, 1.155, 8.586], [1.2, 8.951, 5.995], [4.926, 4.071, 5.832], [9.696, 1.158, 8.327], [5.078, 9.391, 5.346], [9.072, 4.329, 12.284], [9.522, 2.791, 12.578], [1.77, 10.483, 6.007], [5.759, 2.565, 7.796], [4.161, 4.562, 18.051], [4.378, 2.186, 22.152], [0.378, 9.19, 20.563], [6.915, 4.112, 18.86], [4.125, 7.182, 18.052], [5.707, 5.799, 18.413], [7.044, 7.436, 21.049], [0.879, 4.194, 14.538], [4.38, 5.685, 22.15], [3.235, 0.437, 22.573], [9.735, -0.244, 18.13], [5.677, 7.435, 22.521], [4.33, -0.063, 17.5], [0.38, 5.688, 20.563], [5.628, 9.189, 20.565], [4.177, 3.837, 15.038], [0.425, 3.936, 22.518], [8.154, 2.186, 20.76], [8.156, 5.687, 20.758], [10.173, 3.639, 15.992], [6.941, 7.416, 18.968], [10.269, 8.77, 12.686], [4.398, 5.481, 12.539], [3.825, 8.668, 16.761], [7.346, 0.626, 18.798], [1.601, 0.366, 18.91], [8.484, 3.936, 22.571], [0.732, 8.95, 18.426], [5.625, 2.188, 20.564], [3.236, 7.437, 22.572], [3.725, 1.124, 15.084], [2.691, 6.094, 15.853], [0.375, 2.185, 20.56], [9.63, 2.185, 22.148], [3.234, 3.937, 22.576], [9.44, 3.41, 18.319], [5.676, 3.935, 22.521], [9.632, 9.185, 22.151], [7.182, 8.975, 16.643], [9.629, 5.685, 22.148], [0.428, 0.437, 22.52], [4.76, 1.957, 13.467], [1.793, 3.937, 21.047], [2.906, 9.187, 20.761], [7.504, 2.471, 17.849], [5.628, 5.686, 20.564], [0.261, 5.382, 16.897], [9.576, 7.641, 18.397], [1.425, 4.336, 18.915], [8.486, 0.438, 22.576], [4.38, 9.187, 22.15], [7.043, 0.436, 21.05], [9.546, 2.294, 14.162], [7.958, 9.115, 18.363], [6.832, 7.584, 15.264], [9.017, 7.623, 15.171], [2.903, 2.187, 20.762], [2.907, 5.685, 20.761], [6.329, 4.2, 15.255], [5.676, 0.438, 22.522], [1.792, 0.436, 21.046], [2.575, 5.671, 17.8], [1.019, 2.35, 16.816], [8.155, 9.187, 20.767], [1.795, 7.436, 21.047], [10.456, -0.119, 15.085], [8.486, 7.434, 22.575], [0.427, 7.438, 22.519], [7.042, 3.936, 21.047], [6.338, 5.962, 16.491], [0.118, 1.623, 18.383], [10.087, 5.484, 18.7], [1.569, 7.141, 18.929], [0.222, 8.403, 14.704], [5.867, 2.488, 16.662], [4.899, 8.132, 15.28], [5.634, 0.174, 13.345], [6.112, 6.193, 12.05], [0.119, 6.284, 11.849], [8.101, 3.886, 16.093], [2.738, 4.968, 14.117], [3.861, 1.83, 16.9], [1.797, 8.816, 16.701], [8.038, 0.084, 14.211]]}, "run_times": ["melt and quench of 2 cells with the learned potential PET-MAD, 64 runs (156 atoms): 1,996 to 5,693 s each on 4 vCPUs (AMD EPYC, Intel Xeon).", "r²SCAN relaxation, 128 runs (156 atoms): 351 to 2,498 s each on 16 vCPUs (AMD EPYC, Intel Xeon).", "HSE06 single point, 4 runs (156 atoms): 860 to 1,402 s each on 16 vCPUs (AMD EPYC, Intel Xeon)."]}